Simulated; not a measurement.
{"formula": "AlCr5Se8", "space_group": "F-43m", "property": "surface energy and band edges", "of": {"face": "(1 0 0)", "terminations": ["2 Se, with Cr2Se2 at 0.15 Å beneath it as cut", "Cr, with 2 Se at 1.25 Å beneath it as cut"]}, "method": {"name": "r²SCAN on a slab", "program": "dft"}, "notes": ["The cut breaks 10.7 Cr–Se (2.48 to 2.61 Å) bonds per nm², for the two new faces together.", "The slab's two sides differ, so its energy and stress are their means, and any pair of numbers is in the order of the terminations.", "The slab is bare and stoichiometric. A learned potential (PET-OMat) chose its cut.", "The remaining notes are on the crystal's structure and ground state.", "r²SCAN can choose the wrong magnetic order, or give one to a crystal that really has none."], "caution": "Some of these results are doubtful; see the notes after them.", "structure": {"cell": {"a": 10.602}, "sites": [["Al", "4a", 0, 0, 0], ["Cr", "4c", 0.25, 0.25, 0.25], ["Cr", "16e", 0.6221, 0.6221, 0.6221], ["Se", "16e", 0.3851, 0.3851, 0.3851], ["Se", "16e", 0.8677, 0.8677, 0.8677]], "relaxed_in": "r²SCAN", "starting_structure": "a calculated one from the Alexandria database", "slab": {"atoms": 42, "thickness_A": 15.9, "surface_cell": {"a": 7.5, "b": 7.5, "gamma": 90.0}}}, "values": {"mean_surface_energy_J_per_m2": null, "ionisation_energy_eV": null, "electron_affinity_eV": null}, "ground_state": {"method": "r²SCAN", "program": "dft", "energy_above_hull_meV_per_atom": 0, "magnetic_order": "ferromagnetic"}, "notes_on_the_results": {"notes": ["As cut, the slab has an electric field inside, from a polar cut or from charge that passes between its sides, and it wasn't relaxed. Another termination of this face needn't have one. Such a field tilts a slab's levels, and makes its energy depend on its thickness. So its figures are unreliable, and none is given as a value.", "The remaining notes are on the crystal's structure and ground state.", "Without a U, the gap in r²SCAN of a compound with moments on an open d shell can be several times too narrow."], "on_the_method": {"known_error": "None applies, since it gives no value."}}, "run_times": {"this_property": ["The learned potential PET-OMat, first guess at the structure, which DFT may not use (14 atoms): 11 s on 4 vCPUs (AMD EPYC).", "The learned potential PET-OMat, screening and relaxations of candidate slabs, 4 runs: from 92 s (at most 96 atoms, 1 face) to 4.2 min (at most 96 atoms, 7 faces) on 16 vCPUs, summing to 9.5 min.", "r²SCAN single point, 30 runs (spin-polarised): from 21 s (28 atoms, 16 k-points, cell with vacuum) to 14 min (84 atoms, 40 k-points, cell with vacuum) on 16 vCPUs, summing to 2.3 h.", "r²SCAN single point, 4 runs (spin-polarised): from 65 s (28 atoms, 9 k-points, cell with vacuum) to 3.1 min (14 atoms, 176 k-points) on 4 vCPUs, summing to 6.5 min.", "r²SCAN relaxation in a fixed cell, 12 runs (spin-polarised, cell with vacuum): from 43 s (28 atoms, 9 k-points, 6 steps) to 12 min (84 atoms, 15 k-points, 7 steps) on 16 vCPUs (AMD EPYC), summing to 49 min.", "HSE06 single point with band energies, 2 runs (14 atoms, 3×3×3 k-mesh, bands at 5 k-points, spin-polarised): 51 to 59 s each on 16 vCPUs (AMD EPYC).", "PBEsol+U single point, 6 runs (14 atoms, 2×2×2 k-mesh, spin-polarised): 7 to 17 s each on 4 vCPUs (AMD EPYC), summing to 77 s.", "PBEsol+U search for the lowest filling of the orbitals (14 atoms, 2×2×2 k-mesh, spin-polarised, light settings): 78 s on 4 vCPUs (AMD EPYC).", "r²SCAN single point with band energies, 2 runs (14 atoms, bands at 1 k-point, spin-polarised): 14 s (3×3×3 k-mesh) and 19 s (4×4×4 k-mesh) on 4 vCPUs (AMD EPYC).", "r²SCAN single point with band energies (42 atoms, 64 k-points, bands at 7 k-points, spin-polarised, cell with vacuum): 2.1 min on 16 vCPUs (AMD EPYC).", "HSE06 single point, 4 runs (spin-polarised, cell with vacuum): from 3.5 min (28 atoms, 9 k-points) to 24 min (56 atoms, 6 k-points) on 16 vCPUs (AMD EPYC), summing to 70 min.", "Together these used 73 vCPU-hours.", "These runs were for 6 cuts of its faces together."]}}